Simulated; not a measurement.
{"formula": "KGe2V3O9", "space_group": "P6_3/mmc", "property": "Bader charges", "method": {"name": "r²SCAN+U (U = 1 eV on V), with Bader's analysis of the density", "program": "our DFT code", "known_error": "In our tests on over 100 crystals, our DFT code's and VASP's mean charges of an element differed by 0.01 e in the median, and by about 0.3 e at most, in perchlorates, where our DFT code's match a calculation with all the electrons."}, "notes": ["Sites are numbered by element in the order of the structure's list, and are given only where an element's atoms differ by 0.05 e or more.", "A Bader charge is not an oxidation state: in a salt it's usually smaller, and in an alloy it also counts how the atoms share the space.", "Our own script averages the atoms' charges, and gives any maximum of the density on a bond between two like atoms of a non-metal or metalloid to those atoms.", "The remaining notes are on the crystal's structure and ground state.", "In our tests on oxides, the gap in r²SCAN with a U missed measured ones by 0.5 eV on average, and was about as often too wide as too narrow.", "r²SCAN+U can choose the wrong magnetic order, or give one to a crystal that really has none."], "caution": "The crystal's structure or ground state is in some doubt; see the notes after the results.", "structure": {"cell": {"a": 5.883, "c": 13.661}, "sites": [["K", "2c", "1/3", "2/3", 0.25], ["Ge", "4e", 0, 0, 0.1225], ["V", "6g", 0.5, 0, 0], ["O", "2b", 0, 0, 0.25], ["O", "4f", "1/3", "2/3", 0.5683], ["O", "12k", 0.1656, 0.3312, 0.0855]], "relaxed_in": "r²SCAN+U (U = 1 eV on V)", "starting_structure": "a calculated one from the Materials Project"}, "values": {"mean_charges_e": {"K": 0.89, "Ge": 2.49, "V": 1.96, "O": -1.3}, "charges_of_unlike_sites_e": {"O1": -1.37, "O2": -1.25, "O3": -1.31}, "mean_basin_volumes_Å3": {"K": 20.3, "Ge": 7.9, "V": 7.8, "O": 14.7}}, "ground_state": {"method": "r²SCAN+U", "program": "our DFT code", "energy_above_hull_meV_per_atom": 0, "magnetic_order": "antiferromagnetic"}, "notes_on_the_results": {"notes": ["The basins leave out 6% of the cell, where the density is under 0.001 electrons per bohr³.", "The remaining notes are on the crystal's structure and ground state.", "In its magnetic order, a distortion shifts atoms by up to 0.05 Å, which is averaged out in the structure that is given."]}, "run_times": {"this_property": ["Our DFT code, r²SCAN+U single point with Bader charges (60 atoms, 72 k-points, spin-polarised): 7.0 min on 16 vCPUs (AMD EPYC)."]}}